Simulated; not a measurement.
{"layers_of": "N", "formula": "N", "series": "Only the coverage changes.", "face": "Ir(211)", "about": "Part of a network of reactions for the thermal atomic layer deposition of Ir on itself. The slab was cut from the crystal at rev-vdW-DF2's lattice (a = 3.859 Å), and is 8.5 Å thick, with its lowest 50% of atoms held. It has (111) terraces three atoms wide, between (100) steps. In rev-vdW-DF2's tests of this slab with Cl, CO and an adatom, a finer k-mesh than the energies' moved an energy of adsorption by up to 0.008 eV (0.4%), a wider cell (where the site was the same) by 0.009 eV (0.5%), and more held layers by 0.02 eV (1.2%), where the percentages are of those energies' mean size.", "method": "Plane-wave PAW DFT in our DFT code. rev-vdW-DF2 made the structures and vibrations, from starts that learned potentials proposed, and r²SCAN+rVV10, optB88-vdW and RPBE are single points on those structures. optB88-vdW is close kin to rev-vdW-DF2, so their agreement shows little. RPBE has no dispersion, so it binds large fragments too weakly, to the slab and to each other. A star marks what is adsorbed. Energies are electronic, with no zero-point energy unless they say so. PET-MAD ran with D3 dispersion. The slab is Ir72, with its lowest 36 atoms held, in a cell of 1.09 nm² by 25 Å, with a dipole correction. Its k-mesh is 2×2 shifted for structures and 3×3 shifted for energies, which are extrapolated from a Gaussian smearing of 0.2 eV. Each energy had a search for lower electronic states. rev-vdW-DF2's also tested for a magnet, and the other methods have spin only where it found one. Each layer is the lowest that was found with every copy whole and touching the slab, and with no atom of the slab over about 1.8 Å from its site. It has to repeat with the cell, so an order that doesn't fit is missed. Copies may not come within bonding distance, of about 1.25 single bonds, except by metal, Si or B atoms, or as bare P. Nothing here tests a layer against breaking up, or against a compound of the film.", "known_errors": ["Against 9 binding energies of H, O and small molecules on Ru, Rh and Ir, derived from measurements, the mean absolute error was 0.33 eV (29% of the mean size) in rev-vdW-DF2, 0.49 (43%) in r²SCAN+rVV10, 0.33 (29%) in optB88-vdW and 0.29 (25%) in RPBE. In rev-vdW-DF2, all of them were too strong. RPBE's error is mostly that of NH₃ and two alkanes, which it binds too weakly or not at all. In rev-vdW-DF2, 7 differences between them of over 0.2 eV (0.61 on average) were 25% off, and 100% had the right sign. So rev-vdW-DF2 missed our pass mark (0.2 eV and 25%, with differences under 50% off and 85% right in sign). Trends between faces are barely tested. No measured case had a halogen, a precursor or a large ligand, or was on Mo or a compound.", "Against the 7 densest layers seen in vacuum on Ru and Rh, the mean absolute error was 0.10 of a layer (17% of the mean size) in rev-vdW-DF2, 0.14 (23%) in r²SCAN+rVV10, 0.10 (17%) in optB88-vdW and 0.08 (14%) in RPBE. Ours end where one more molecule binds by under 30 kT, partly at assumed temperatures, and Cl's and Br's were 56% and 31% too dense in rev-vdW-DF2, though slow sticking may limit the measured ones. Against 2 measured falls of binding with coverage on Ru, the mean absolute error was 0.18 eV (41% of the mean size) in rev-vdW-DF2, 0.15 (34%) in r²SCAN+rVV10, 0.18 (40%) in optB88-vdW and 0.07 (16%) in RPBE. So rev-vdW-DF2 met our pass mark (20% in the layers, and 0.2 eV and 50% in the falls). No measured case was of a large ligand, or on Mo or a compound.", "For 42 random fragments and faces, a search twice as long from another seed differed by 0.010 eV a copy on average over 216 counts (4% of their mean change with coverage), and 0.24 at worst, where no atom of the slab had moved by over 0.8 Å. Where one had, it was 0.037 eV a copy on average over 69 counts (11% of their mean change with coverage), and 0.23 at worst.", "In 54 random cases with no spin in the narrower cells, VASP's r²SCAN+rVV10 gave the changes in a copy's mean energy with coverage within 0.011 eV of this program's on average (2.4% of their mean size), and 0.05 eV at worst."], "search": "At each count the learned potential PET-MAD began 64 to 128 relaxations, of ordered and random arrangements and of changes to the lowest. Another learned potential also ranked the lowest, with short anneals. DFT relaxed up to 4 of each count, and a lower one may exist.", "reaction": "½ N2(g) → N*", "how_to_read": "A further copy's energy is the mean for those added since the row before. Structures have z from the clean slab's highest atom. Only the last listed copy vibrates, with everything else still, and it needn't be a typical one.", "clean_face_in_rev-vdW-DF2": {"sides_Å": [[10.57, 0.0], [-2.11, 10.35]], "repeats_of_its_smallest_cell": 6, "work_function_eV": 5.53, "highest_atoms_Å": "Ir 5.99 0.87 -2.24; Ir 5.99 9.50 -2.24; Ir 3.88 2.59 -2.25; Ir 8.11 7.77 -2.24; Ir -0.35 6.05 -2.25; Ir 1.77 4.32 -2.24; Ir 0.00 8.63 -1.35; Ir 2.11 6.90 -1.35; Ir 0.00 0.00 -1.35; Ir 4.23 5.18 -1.35; Ir 6.34 3.45 -1.35; Ir 8.45 1.72 -1.35; Ir 2.45 9.48 -0.72; Ir 4.57 7.75 -0.72; Ir 2.45 0.85 -0.72; Ir 6.68 6.03 -0.72; Ir 8.79 4.30 -0.72; Ir 0.34 2.57 -0.72; Ir 4.87 1.65 0.00; Ir 6.98 -0.08 0.00; Ir 2.76 3.38 0.00; Ir 6.98 8.55 0.00; Ir -1.47 6.83 0.00; Ir 0.64 5.10 0.00"}, "layers": [{"copies": 1, "per_nm²": 0.9, "each_further_copy_eV": {"rev-vdW-DF2": -0.64, "r²SCAN+rVV10": -0.77, "optB88-vdW": -0.6, "RPBE": -0.33, "range": "0.44 eV, 75% of their mean size (0.17 eV without RPBE)", "signs": "agree"}, "in_rev-vdW-DF2": {"copies_by_their_bonds": {"N to 2 Ir": 1}, "bonds_to_the_slab_Å": {"N–Ir": "1.84"}, "mean_bader_charge_e": -0.68, "work_function_eV": 5.69, "largest_move_of_a_slab_atom_Å": 0.17, "the_last_copy's_wavenumbers_cm-1": "188 570 611", "structure_Å": "N -0.21 6.21 1.21"}}, {"copies": 4, "per_nm²": 3.7, "each_further_copy_eV": {"rev-vdW-DF2": -0.32, "r²SCAN+rVV10": -0.41, "optB88-vdW": -0.27, "RPBE": 0.02, "range": "0.43 eV, 169% of their mean size (0.14 eV without RPBE)", "signs": "too near zero to tell"}, "mean_of_all_copies_eV": {"rev-vdW-DF2": -0.4, "r²SCAN+rVV10": -0.5, "optB88-vdW": -0.35, "RPBE": -0.07}, "in_rev-vdW-DF2": {"copies_by_their_bonds": {"N to 2 Ir": 3, "N to 3 Ir": 1}, "bonds_to_the_slab_Å": {"N–Ir": "1.83 to 1.98"}, "to_the_nearest_other_copy_Å": "3.67 to 5.29", "mean_bader_charge_e": -0.68, "work_function_eV": 6.01, "largest_move_of_a_slab_atom_Å": 0.25, "the_last_copy_is_bonded": "N to 3 Ir", "the_last_copy's_wavenumbers_cm-1": "448 462 545", "structure_Å": "N 3.99 2.75 1.27; N -0.17 6.25 1.27; N 6.14 9.69 1.27; N 7.09 4.38 0.18"}}, {"copies": 6, "per_nm²": 5.5, "each_further_copy_eV": {"rev-vdW-DF2": 0.16, "r²SCAN+rVV10": 0.08, "optB88-vdW": 0.22, "RPBE": 0.51, "range": "0.43 eV, 177% of their mean size (0.14 eV without RPBE)", "signs": "agree"}, "mean_of_all_copies_eV": {"rev-vdW-DF2": -0.21, "r²SCAN+rVV10": -0.31, "optB88-vdW": -0.16, "RPBE": 0.13}, "in_rev-vdW-DF2": {"copies_by_their_bonds": {"N to 3 Ir": 3, "N to 2 Ir": 3}, "bonds_to_the_slab_Å": {"N–Ir": "1.85 to 1.94"}, "to_the_nearest_other_copy_Å": "3.32", "mean_bader_charge_e": -0.7, "work_function_eV": 6.0, "largest_move_of_a_slab_atom_Å": 0.28, "the_last_copy_is_bonded": "N to 2 Ir", "the_last_copy's_wavenumbers_cm-1": "151 528 689", "structure_Å": "N 5.28 0.00 0.85; N 7.39 6.90 0.85; N 1.05 3.45 0.85; N 0.10 6.59 1.32; N 4.33 3.14 1.32; N 6.44 10.04 1.32"}}, {"copies": 8, "per_nm²": 7.3, "each_further_copy_eV": {"rev-vdW-DF2": 0.47, "r²SCAN+rVV10": 0.41, "optB88-vdW": 0.55, "RPBE": 0.93, "range": "0.52 eV, 88% of their mean size (0.14 eV without RPBE)", "signs": "agree"}, "mean_of_all_copies_eV": {"rev-vdW-DF2": -0.04, "r²SCAN+rVV10": -0.13, "optB88-vdW": 0.01, "RPBE": 0.33}, "in_rev-vdW-DF2": {"copies_by_their_bonds": {"N to 3 Ir": 5, "N to 2 Ir": 3}, "bonds_to_the_slab_Å": {"N–Ir": "1.84 to 2.01"}, "to_the_nearest_other_copy_Å": "2.84 to 3.31", "mean_bader_charge_e": -0.69, "work_function_eV": 6.09, "largest_move_of_a_slab_atom_Å": 0.33, "the_last_copy_is_bonded": "N to 3 Ir", "the_last_copy's_wavenumbers_cm-1": "444 482 563", "structure_Å": "N 4.30 3.13 1.36; N 0.09 6.56 1.36; N 6.54 10.17 1.27; N 7.12 4.28 0.19; N 1.07 3.46 0.86; N 3.26 10.39 0.98; N 7.42 7.00 0.98; N 0.66 9.55 0.19"}}, {"copies": 10, "per_nm²": 9.1, "each_further_copy_eV": {"rev-vdW-DF2": 0.6, "r²SCAN+rVV10": 0.54, "optB88-vdW": 0.64, "RPBE": 1.14, "range": "0.60 eV, 82% of their mean size (0.10 eV without RPBE)", "signs": "agree"}, "mean_of_all_copies_eV": {"rev-vdW-DF2": 0.08, "r²SCAN+rVV10": 0.01, "optB88-vdW": 0.14, "RPBE": 0.49}, "in_rev-vdW-DF2": {"copies_by_their_bonds": {"N to 3 Ir": 8, "N to 2 Ir": 2}, "bonds_to_the_slab_Å": {"N–Ir": "1.82 to 2.05"}, "to_the_nearest_other_copy_Å": "2.81 to 3.45", "mean_bader_charge_e": -0.71, "work_function_eV": 6.01, "largest_move_of_a_slab_atom_Å": 0.79, "the_last_copy_is_bonded": "N to 3 Ir", "the_last_copy's_wavenumbers_cm-1": "472 508 556", "structure_Å": "N 4.33 3.20 1.47; N 8.74 0.70 0.47; N 1.76 2.38 0.56; N 5.99 7.55 0.56; N 6.96 4.32 0.20; N 2.40 5.88 0.48; N 8.56 8.38 1.48; N 9.47 5.30 0.99; N 5.24 0.12 1.00; N 0.62 9.50 0.20"}}, {"copies": 12, "per_nm²": 11.0, "mean_of_all_copies_eV": {"rev-vdW-DF2": 0.22, "r²SCAN+rVV10": 0.15, "optB88-vdW": 0.28, "RPBE": 0.62}, "in_rev-vdW-DF2": {"copies_by_their_bonds": {"N to 3 Ir": 8, "N to 2 Ir": 4}, "bonds_to_the_slab_Å": {"N–Ir": "1.82 to 2.06"}, "to_the_nearest_other_copy_Å": "2.89 to 2.93", "mean_bader_charge_e": -0.67, "work_function_eV": 6.16, "largest_move_of_a_slab_atom_Å": 0.92, "the_last_copy_is_bonded": "N to 3 Ir", "the_last_copy's_wavenumbers_cm-1": "474 511 570", "structure_Å": "N 4.63 3.11 1.44; N 8.46 -0.05 1.43; N 1.91 2.33 0.61; N 6.13 7.51 0.61; N 6.93 4.32 0.18; N 2.12 5.13 1.43; N 8.86 8.29 1.44; N 9.58 5.26 1.02; N 5.35 0.08 1.02; N 0.59 9.50 0.18; N 2.85 7.65 0.18; N 9.19 2.48 0.18"}}, {"copies": 15, "per_nm²": 13.7, "mean_of_all_copies_eV": {"rev-vdW-DF2": 0.51, "r²SCAN+rVV10": 0.46, "optB88-vdW": 0.54, "RPBE": 0.92}, "in_rev-vdW-DF2": {"copies_by_their_bonds": {"N to 3 Ir": 9, "N to 2 Ir": 3, "N to 4 Ir": 2, "N to 1 Ir": 1}, "bonds_to_the_slab_Å": {"N–Ir": "1.67 to 2.20"}, "to_the_nearest_other_copy_Å": "2.70 to 3.07", "mean_bader_charge_e": -0.7, "work_function_eV": 6.02, "largest_move_of_a_slab_atom_Å": 1.58, "the_last_copy_is_bonded": "N to 4 Ir", "the_last_copy's_wavenumbers_cm-1": "514 520 565", "structure_Å": "N 8.33 8.88 1.57; N 8.00 1.16 2.03; N 8.42 6.15 0.74; N 10.09 1.49 -0.31; N 2.89 4.86 1.87; N 0.41 9.35 0.29; N 8.02 3.30 -0.24; N 5.38 3.38 0.56; N 0.44 7.00 2.00; N 2.17 2.13 0.79; N 0.27 4.45 0.68; N 5.12 6.02 0.08; N 5.38 8.65 1.06; N 5.28 0.01 1.14; N 2.74 7.46 0.29"}}, {"copies": 18, "per_nm²": 16.4, "mean_of_all_copies_eV": {"rev-vdW-DF2": 0.75, "r²SCAN+rVV10": 0.71, "optB88-vdW": 0.77, "RPBE": 1.17}, "in_rev-vdW-DF2": {"copies_by_their_bonds": {"N to 3 Ir": 7, "N to 4 Ir": 7, "N to 2 Ir": 4}, "bonds_to_the_slab_Å": {"N–Ir": "1.79 to 2.23"}, "to_the_nearest_other_copy_Å": "2.40 to 2.83", "copies_under_a_slab_atom": 4, "mean_bader_charge_e": -0.74, "work_function_eV": 6.06, "largest_move_of_a_slab_atom_Å": 1.46, "the_last_copy_is_bonded": "N to 3 Ir", "the_last_copy's_wavenumbers_cm-1": "494 533 590", "structure_Å": "N 1.73 2.14 0.86; N 7.08 1.37 1.90; N 0.58 9.52 0.34; N 7.07 6.95 1.62; N 5.80 0.41 -0.19; N -0.36 6.94 -0.37; N 1.52 4.34 -0.23; N -0.90 4.94 1.23; N 6.78 3.80 0.43; N 3.83 2.35 -0.29; N 4.29 5.30 0.49; N 2.05 4.95 2.17; N 2.26 7.34 0.40; N 4.43 2.89 2.10; N -0.22 7.10 2.23; N 5.23 8.73 1.06; N 7.53 10.10 0.50; N 9.21 2.49 0.14"}}, {"copies": 19, "per_nm²": 17.4, "mean_of_all_copies_eV": {"rev-vdW-DF2": 0.81, "r²SCAN+rVV10": 0.77, "optB88-vdW": 0.84, "RPBE": 1.25}, "in_rev-vdW-DF2": {"copies_by_their_bonds": {"N to 3 Ir": 7, "N to 4 Ir": 7, "N to 2 Ir": 5}, "bonds_to_the_slab_Å": {"N–Ir": "1.80 to 2.28"}, "to_the_nearest_other_copy_Å": "2.45 to 2.82", "copies_under_a_slab_atom": 6, "mean_bader_charge_e": -0.73, "work_function_eV": 6.17, "largest_move_of_a_slab_atom_Å": 1.47, "the_last_copy_is_bonded": "N to 3 Ir", "the_last_copy's_wavenumbers_cm-1": "420 496 591", "structure_Å": "N 5.26 9.03 0.95; N 5.87 0.64 -0.17; N -0.25 7.05 2.13; N 1.96 4.91 2.34; N 1.42 4.23 -0.21; N -1.69 7.95 -0.31; N 6.80 6.70 1.32; N -1.05 4.87 1.35; N 6.96 1.53 1.98; N 3.78 2.32 -0.25; N 4.36 2.91 2.15; N 6.78 4.02 0.29; N 1.62 2.07 0.92; N 7.61 10.25 0.52; N 9.09 2.40 0.18; N 3.96 4.93 0.33; N 2.83 7.73 0.30; N 0.50 6.71 -0.57; N 0.72 9.54 0.44"}}, {"copies": 21, "per_nm²": 19.2, "mean_of_all_copies_eV": {"rev-vdW-DF2": 0.92, "r²SCAN+rVV10": 0.89, "optB88-vdW": 0.93, "RPBE": 1.35}, "in_rev-vdW-DF2": {"copies_by_their_bonds": {"N to 3 Ir": 10, "N to 4 Ir": 6, "N to 2 Ir": 5}, "bonds_to_the_slab_Å": {"N–Ir": "1.78 to 2.20"}, "to_the_nearest_other_copy_Å": "2.44 to 2.93", "copies_under_a_slab_atom": 7, "mean_bader_charge_e": -0.74, "work_function_eV": 6.11, "largest_move_of_a_slab_atom_Å": 1.74, "the_last_copy_is_bonded": "N to 3 Ir", "the_last_copy's_wavenumbers_cm-1": "400 504 539", "structure_Å": "N 4.75 5.60 0.38; N 7.23 1.62 1.65; N -0.89 5.14 1.04; N 4.53 3.33 2.16; N 3.84 2.32 -0.20; N 5.95 0.43 -0.19; N 4.58 0.63 1.89; N 0.51 6.76 -0.71; N -1.05 8.45 0.54; N 7.64 10.38 0.46; N 5.73 8.84 -0.48; N 2.06 4.81 2.25; N 0.08 6.77 2.77; N 1.63 4.29 -0.15; N 2.50 7.28 0.65; N 1.62 1.97 0.80; N 1.14 9.66 -0.06; N 7.26 6.86 1.50; N 6.96 4.09 0.27; N 9.20 2.59 0.08; N 4.55 8.91 1.64"}}], "denser_layers": "With 22 copies PET-MAD's relaxations left no such layer: two copies came within bonding distance (63 starts); one of the slab's atoms left its site (1 start). DFT didn't try that count. So the last row is where the search ended, and a real layer may saturate before or after it.", "lower_structures": ["In rev-vdW-DF2, with 21 in the cell, a start in which one of the slab's atoms left its site ended 0.60 eV a cell lower, so that layer is at best metastable."], "whether_the_methods_agree_on_further_copies": {"margin_eV": 0.05, "on_each_member's_sign": {"agree": 4, "disagree": 0, "too_close_to_tell": 1}, "on_each_pair's_order": {"agree": 10, "disagree": 0}}, "doubts": ["Some of these results are doubtful; see the notes after them."], "notes_on_the_results": {"doubts": ["With 12, 15, 18, 19, 21 in the cell, atoms of the slab move by up to 1.7 Å, which the listed structures don't show. So those energies include a lifting of atoms or a rebuilding of the face, which wasn't searched for itself. They can lie several eV a cell above the lowest, so no further copy's energy is listed between such a row and the next."]}, "run_times": ["a search for a fragment's layers with the learned potential PET-MAD (96 atoms): 7,419 s on 16 vCPUs (AMD EPYC).", "anneals by molecular dynamics, and relaxations with a learned potential, and not DFT, 10 runs (73 to 93 atoms): 86 to 131 s each on one shared H100.", "relaxations with a learned potential, and not DFT, 10 runs (73 to 93 atoms): 1 to 2 s each on one shared H100.", "rev-vdW-DF2 relaxation of a slab in our DFT code, 38 runs (72 to 93 atoms): 37 to 440 s each on 16 vCPUs (AMD EPYC, Intel Xeon).", "rev-vdW-DF2 single point on a slab in our DFT code, with a search for lower electronic states, 12 runs (72 to 93 atoms): 23 to 732 s each on 16 vCPUs (AMD EPYC).", "r²SCAN+rVV10 single point on a slab in our DFT code, with a search for lower electronic states, 11 runs (72 to 93 atoms): 120 to 498 s each on 16 vCPUs (AMD EPYC, Intel Xeon).", "optB88-vdW single point on a slab in our DFT code, with a search for lower electronic states, 11 runs (72 to 93 atoms): 43 to 106 s each on 16 vCPUs (AMD EPYC).", "RPBE single point on a slab in our DFT code, with a search for lower electronic states, 11 runs (72 to 93 atoms): 37 to 78 s each on 16 vCPUs (AMD EPYC).", "rev-vdW-DF2 force constants of an adsorbate by finite differences in our DFT code, 10 runs (73 to 93 atoms): 102 to 177 s each on 16 vCPUs (AMD EPYC)."]}